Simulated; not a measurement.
{"material": "amorphous Fe₈₂B₆Co₆Zr₆", "nominal_atomic_percent": {"B": 6.0, "Co": 6.0, "Fe": 82.0, "Zr": 6.0}, "how_its_cells_were_made": "The learned potential PET-OMat-S 1.0 cooled 4 melts of about 100 atoms (starting temperature 2500 to 2700 K) at 69 to 76 K/ps, with its pressure corrected to DFT's, to 45% of their starting temperature, and then to 300 K in a few ps. VASP, in r²SCAN at one k-point, with collinear spin from a ferromagnetic start, then relaxed each glass's atoms and volume at 0 K. So fast a quench leaves more disorder than a real glass has, and the composition may really crystallise or unmix.", "cell": "Number 2 of 4. One cell's values scatter about the glass's.", "atoms_in_the_cell": {"B": 6, "Co": 6, "Fe": 82, "Zr": 6}, "structure": {"method": "A learned potential's quench, relaxed in r²SCAN by VASP.", "cubic_cell_side_angstrom": 10.697, "positions_angstrom": {"B": [[3.75, 7.93, 9.26], [7.46, 1.13, 9.7], [4.35, 4.6, 3.11], [0.52, 5.14, 4.63], [1.49, 8.23, 2.16], [3.54, 10.27, 5.67]], "Co": [[3.44, 7.02, 7.46], [5.1, 7.4, 10.69], [3.54, 9.71, 7.64], [2.16, 3.27, 8.96], [0.39, 6.71, 10.04], [0.44, 9.14, 0.4]], "Fe": [[7.28, 3.27, 0.04], [2.0, 0.3, 9.12], [6.54, 2.48, 8.26], [9.07, 5.59, 0.01], [8.73, 9.53, 1.61], [9.92, 7.21, 1.73], [3.95, 1.69, 8.54], [5.25, 1.51, 3.83], [9.84, 3.29, 0.97], [2.03, 9.35, 4.25], [4.07, 10.02, 10.11], [8.3, 8.46, 3.91], [1.69, 4.13, 0.55], [4.33, 9.96, 3.79], [8.96, 0.17, 3.82], [10.1, 7.87, 7.99], [6.04, 7.44, 6.43], [0.6, 0.66, 3.97], [7.97, 9.18, 8.15], [0.26, 1.83, 8.14], [1.14, 3.13, 4.55], [9.12, 4.42, 5.22], [8.14, 9.93, 5.91], [8.42, 7.24, 6.22], [10.68, 4.18, 9.3], [5.45, 3.43, 1.52], [1.13, 7.11, 3.95], [2.81, 5.89, 9.72], [9.11, 8.1, 10.26], [1.72, 8.45, 9.03], [3.83, 5.31, 1.1], [5.13, 6.06, 8.75], [2.33, 5.7, 5.67], [10.25, 0.74, 1.69], [7.59, 4.57, 8.99], [6.7, 10.07, 3.05], [4.65, 1.48, 6.24], [7.39, 7.47, 1.75], [2.8, 8.03, 0.48], [5.48, 8.58, 8.37], [1.31, 6.02, 7.95], [2.33, 4.92, 3.26], [8.46, 0.85, 7.79], [2.87, 1.18, 4.37], [3.62, 4.44, 7.44], [0.01, 4.75, 2.67], [5.97, 0.2, 8.17], [10.5, 10.17, 7.86], [4.63, 5.89, 4.89], [1.57, 8.27, 6.57], [9.52, 6.48, 3.95], [4.77, 3.86, 9.73], [4.87, 0.59, 1.67], [9.42, 10.64, 10.09], [5.82, 8.04, 4.04], [5.7, 9.92, 5.92], [9.64, 2.55, 3.47], [5.57, 6.09, 2.51], [1.19, 2.44, 2.24], [7.4, 6.98, 8.87], [10.38, 9.25, 5.4], [0.49, 4.04, 6.71], [3.48, 2.78, 2.6], [3.38, 7.43, 2.97], [4.94, 8.79, 1.79], [10.1, 1.5, 5.88], [10.68, 6.51, 6.03], [9.12, 2.32, 9.63], [7.15, 6.15, 4.45], [10.63, 9.23, 2.94], [2.32, 2.4, 6.71], [6.42, 5.54, 0.21], [1.64, 0.13, 6.4], [5.58, 1.51, 10.34], [3.31, 2.05, 0.25], [0.8, 1.83, 10.54], [1.45, 6.31, 1.41], [9.37, 5.6, 7.81], [3.81, 8.15, 5.47], [8.92, 3.23, 7.35], [6.02, 3.8, 3.99], [3.76, 3.52, 5.0]], "Zr": [[6.47, 4.7, 6.65], [7.97, 4.66, 2.4], [7.36, 1.82, 5.38], [6.73, 9.61, 10.64], [2.29, 10.56, 1.74], [7.59, 1.49, 1.76]]}}, "density": {"method": "The volume that VASP's r²SCAN gave after the learned potential's quench.", "known_error": "Against 31 measured amorphous metals it was 3% high on average, and its root-mean-square error in a change was 9%.", "g_per_cm3": 7.52}}